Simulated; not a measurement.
{"material": "amorphous C₄₈N₂₂Si₁₆H₁₄ at 2.307 g/cm³", "nominal_atomic_percent": {"C": 48.0, "H": 14.0, "N": 22.0, "Si": 16.0}, "how_its_cells_were_made": "Learned potentials (NEPs) cooled 6 melts of about 111 atoms (starting temperature 4000 K) at 8.8 to 35 K/ps, at the stated density. Of several coolings of each, the amorphous one of lowest energy was annealed by the learned potential PET-MAD. The amorphous ones were 5 from NEP89. VASP, in r²SCAN+rVV10 without spin, then relaxed each glass's atoms at 0 K. Springs hindered gas molecules from forming while it was hot. The density is an input. So fast a quench leaves far more dangling bonds than a real film has, and the composition may really crystallise or unmix.", "remarks": ["Some of these results are doubtful; see the notes after them."], "cell": "Number 2 of 5. One cell's values scatter about the glass's.", "atoms_in_the_cell": {"C": 54, "H": 15, "N": 25, "Si": 18}, "structure": {"method": "A learned potential's quench, last relaxed in r²SCAN+rVV10 by our DFT code.", "cubic_cell_side_angstrom": 10.303, "positions_angstrom": {"C": [[7.93, 6.83, 6.82], [9.01, 7.92, 3.61], [6.96, 6.29, 9.06], [1.09, 5.66, 3.13], [2.96, 1.91, 0.52], [9.79, 1.15, 3.78], [5.61, 8.37, 9.57], [4.48, 8.88, 10.22], [7.99, 6.91, 8.17], [8.26, 4.18, 8.74], [9.77, 2.67, 5.69], [1.21, 4.26, 2.85], [8.82, 9.26, 4.01], [0.13, 5.02, 5.25], [1.01, 1.6, 1.95], [6.38, 4.2, 10.28], [0.51, 3.32, 3.6], [9.71, 8.59, 1.39], [9.47, 10.22, 3.19], [8.33, 9.63, 5.28], [10.08, 9.84, 1.94], [0.08, 3.66, 4.91], [2.43, 8.68, 1.24], [1.98, 2.43, 1.39], [2.01, 3.77, 1.81], [10.05, 5.81, 6.42], [4.46, 0.0, 0.09], [0.3, 2.04, 3.08], [8.63, 0.54, 5.82], [7.17, 4.93, 9.34], [3.14, 0.52, 0.4], [3.83, 6.75, 0.77], [2.91, 5.96, 1.5], [9.13, 6.81, 5.96], [3.54, 8.1, 0.61], [8.33, 3.59, 7.5], [2.97, 4.59, 1.26], [4.96, 6.21, 0.13], [9.43, 6.97, 4.58], [5.05, 8.8, 3.13], [3.98, 2.74, 0.07], [9.42, 1.45, 5.1], [1.94, 6.51, 2.36], [9.51, 2.89, 7.08], [5.9, 6.99, 9.67], [2.09, 10.0, 0.91], [9.19, 7.66, 2.23], [4.02, 4.04, 0.51], [1.98, 8.62, 3.59], [1.97, 7.96, 2.44], [5.15, 4.83, 0.22], [0.91, 0.28, 1.51], [2.33, 9.34, 4.63], [0.15, 5.96, 4.2]], "H": [[0.25, 5.59, 1.02], [3.18, 1.48, 2.58], [9.01, 6.65, 1.89], [8.23, 0.8, 6.79], [0.53, 9.52, 5.49], [4.94, 4.97, 2.67], [4.77, 2.36, 9.74], [7.68, 8.96, 5.83], [9.31, 6.13, 0.03], [9.97, 8.38, 0.35], [6.99, 6.74, 3.95], [8.21, 4.85, 2.54], [8.89, 7.29, 8.65], [5.05, 7.73, 3.36], [7.69, 3.17, 5.68]], "N": [[6.42, 0.45, 7.71], [9.75, 0.8, 9.1], [6.18, 1.88, 2.2], [2.51, 5.93, 8.8], [1.8, 1.4, 7.65], [3.77, 1.25, 3.36], [6.5, 6.01, 4.47], [9.71, 5.34, 0.53], [4.57, 2.3, 6.92], [5.55, 3.38, 4.57], [1.5, 9.83, 5.61], [7.31, 3.59, 6.53], [5.54, 8.0, 6.07], [5.38, 0.57, 4.97], [0.37, 5.89, 7.61], [1.36, 8.8, 8.24], [2.49, 4.09, 7.15], [8.7, 2.61, 0.73], [7.23, 0.29, 0.17], [5.09, 5.21, 6.78], [7.44, 4.21, 2.64], [2.9, 7.05, 6.64], [0.69, 3.41, 9.29], [5.89, 9.24, 2.28], [3.75, 9.87, 7.03]], "Si": [[1.66, 7.23, 7.92], [5.31, 1.87, 3.79], [8.69, 1.09, 10.26], [0.27, 1.99, 8.31], [2.97, 2.52, 7.22], [5.94, 0.38, 1.34], [6.22, 6.49, 6.08], [5.6, 3.61, 6.3], [4.05, 8.28, 6.52], [7.15, 3.11, 1.37], [6.26, 10.03, 9.13], [2.02, 9.99, 7.29], [3.49, 5.55, 7.32], [6.07, 4.69, 3.55], [4.04, 10.05, 4.13], [5.16, 0.62, 6.67], [1.38, 4.69, 8.38], [9.5, 3.85, 10.04]]}}, "density": {"method": "It's an input.", "g_per_cm3": 2.31}, "pressure": {"method": "The static pressure at that density, in r²SCAN+rVV10 by our DFT code.", "known_error": "It was within 1.5 GPa of VASP's in 19 films. It depends on the quench, and isn't a prediction of a deposited film's stress.", "gpa": 3.4}, "thermal_conductivity": {"method": "Calculated by the harmonic theory of Allen and Feldman, in r²SCAN+rVV10 without spin, by our plane-wave PAW DFT code. That relaxed the cell's atoms again at its volume, to 0.003 eV/Å, and found its force constants by perturbation theory, at 500 eV and the k-point (¼, ¼, ¼). They were interpolated to 4×4×4 wavevectors. The long-ranged forces of the Born charges are left out in this cell, where the filled and empty levels at that k-point, which may be a defect's, lie within 0.5 eV, and the levels there are smeared by 0.05 eV. A mode's diffusivity sums its couplings to the others by the heat flux, and we gave that sum's delta function a Gaussian's standard deviation of 2.2 meV, which is four spacings of the lower half of the modes. The modes have Bose–Einstein statistics, and the structure is frozen at every temperature. Anharmonicity, the long free paths of sound waves, any electrons' heat and a film's interfaces are left out.", "known_error": "It failed its check, and can read far too low. For 17 films of silicon nitride, silicon and carbon at room temperature, it gave a median 0.7 of the measured value, and 0.4 to 1.0 for eight in ten. It told them apart no better than one constant does. Hydrogenated silicon came out at a third of the measured value, and a bulk diamond-like carbon at under a tenth. Three carbon films read 0.8 to 1.5 at room temperature, and 0.4 to 0.9 at 100 K.", "at_300_k_w_per_m_k": 1.2, "along_x_y_and_z_at_300_k_w_per_m_k": [0.936, 1.77, 0.901], "by_temperature_w_per_m_k": {"100 K": 0.403, "150 K": 0.649, "200 K": 0.867, "250 K": 1.05, "300 K": 1.2, "400 K": 1.43, "500 K": 1.58, "600 K": 1.68}}, "notes_on_the_results": {"remarks": ["1 of the 6 melts ended with crystallites or stacked layers, and is left out."]}, "run_times": ["r²SCAN+rVV10 relaxation, perturbation theory and Allen–Feldman sums in our DFT code (112 atoms): 607 s on 16 vCPUs (AMD EPYC)."]}